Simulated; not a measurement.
{"formula": "Ti2SbP", "space_group": "R3m", "property": "orbital make-up of the electronic states", "method": {"name": "r²SCAN, with Löwdin's projections of the states", "program": "our DFT code", "known_error": "In our tests on 61 crystals, our DFT code and VASP agreed within 0.05 eV on a centre and 1 point on a share nine times in ten, but another choice of orbitals often changes a share by 10 to 60% of itself, and typically moves a centre by 0.1 eV, or by 0.3 for an early metal's d and 0.7 for a metal's p."}, "notes": ["Our DFT code projects the states on free atoms' orbitals, made orthogonal by Löwdin's method, and our own script averages over energy, so counts and shares are approximate.", "A shell's centre is the mean energy of the middle 80% of its filled states, over all its element's atoms, and its marks are the means around their 10% and 90% points. Its count includes its share of the bonds, so a formally empty shell has one too.", "Energies are from the Fermi level, and states are counted down to −17 eV. A shell may have gaps between its marks, so its centre is a mean and needn't be a level. Weight in a distant band can pull a mark far out, and the centre too.", "Densities of states are of both spins, and are converged to about 5%, except beside narrow peaks and in dips. Those at the Fermi level are averaged over about 0.1 eV, so beside a steep edge they take in its tail.", "The rest of the states lies in shells that aren't named, such as most elements' outer s, or in no orbital, as between the atoms. Most metals' empty p shells aren't projected on, so their neighbours' counts and shares take in part of that weight.", "These states are calculated without spin–orbit coupling, which would split Sb 5p."], "caution": "The crystal's structure or ground state is in some doubt; see the notes after the results.", "values": {"filled_shells": {"Ti 3d": {"electrons_per_atom": 3.0, "centre_eV": -2.22, "lower_mark_eV": -6.0, "upper_mark_eV": -0.4}, "Sb 5s": {"electrons_per_atom": 1.6, "centre_eV": -9.74, "lower_mark_eV": -11.1, "upper_mark_eV": -6.8}, "Sb 5p": {"electrons_per_atom": 3.6, "centre_eV": -3.09, "lower_mark_eV": -5.7, "upper_mark_eV": -1.0}, "P 3p": {"electrons_per_atom": 3.8, "centre_eV": -4.17, "lower_mark_eV": -5.7, "upper_mark_eV": -2.6}}, "states_at_the_fermi_level_per_eV_per_atom": 0.19, "mean_states_per_eV_per_atom_in_ranges_from_the_fermi_level": {"−1.5 to 0 eV": 0.58, "−0.3 to 0 eV": 0.29, "0 to 0.3 eV": 0.36, "0 to 1.5 eV": 0.92}, "shares_at_the_fermi_level_percent": {"Ti 3d": 92, "Sb 5p": 3, "P 3p": 1, "the rest": 4}, "states_at_the_fermi_level_per_eV_per_atom_of_its_element": {"Ti 3d": 0.34, "Sb 5s": 0.001, "Sb 5p": 0.021, "P 3p": 0.008}}, "structure": {"cell": {"a": 3.611, "c": 19.196}, "sites": [["Ti", "3a", 0, 0, 0], ["Ti", "3a", 0, 0, 0.1992], ["Sb", "3a", 0, 0, 0.4319], ["P", "3a", 0, 0, 0.6007]], "relaxed_in": "r²SCAN", "starting_structure": "a calculated one from the Alexandria database"}, "ground_state": {"method": "r²SCAN", "program": "our DFT code", "energy_above_hull_meV_per_atom": 70, "magnetic_order": "none"}, "notes_on_the_results": {"notes": ["Within 1.5 eV of the Fermi level the density of states, per eV and atom and averaged over about 0.1 eV, is highest (1.88) at the upper end of that range. Within 1.5 eV of the Fermi level it is lowest (0.15) at −0.05 eV.", "The remaining notes are on the crystal's structure and ground state.", "The crystal lies 70 meV per atom above another structure of this formula, one from the Materials Project in space group P6_3/mmc.", "The ground state's bands, in r²SCAN, touch or overlap only slightly, and that functional can close a real gap."]}, "run_times": {"this_property": ["Our DFT code, r²SCAN single point with density of states (4 atoms, 12×12×12 k-mesh, 21×21×21 k-mesh for the density of states): 23 s on 16 vCPUs (Intel Xeon)."]}}